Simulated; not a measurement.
{"formula": "CdGeAsP", "space_group": "I-42d", "property": "random alloy", "of": {"alloy": "CdGe(As1-xPx)2", "x": 0.5}, "method": {"name": "r²SCAN+rVV10 on a special quasirandom cell of 96 atoms, at 0 K and without the entropy of mixing; the gap is HSE06's without spin–orbit coupling, self-consistent on one k-point, plus what a dense mesh adds in the end members, and with degenerate band edges averaged", "program": "The DFT code, and icet 4.0 for the arrangement", "known_error": "In our tests on 14 alloys of tetrahedral semiconductors, the gap (with spin–orbit coupling, where that was calculated) was on average 0.2 eV narrower than the measured one (mostly at low temperature); outside the nitrides the bowing was on average 0.1 eV off, and usually too small; and six alloys' interaction parameters lay on average 0.03 eV from those fitted to phase diagrams, usually above."}, "notes": ["The distances are means over each shared site's 4 nearest atoms.", "The formation energy is relative to hcp Cd, diamond Ge, grey As and black P (measured enthalpies usually start from red P or else from white P, which lies higher)."], "structure": {"cell": {"a": 5.847, "c": 11.008}, "sites": [["Cd", "4a", 0, 0, 0], ["Ge", "4b", 0, 0, 0.5], [{"As": 0.5, "P": 0.5}, "8d", 0.2806, 0.25, 0.125]], "relaxed_in": "r²SCAN+rVV10", "starting_structure": "one between the relaxed CdGeAs2 and CdGeP2, both begun in the structure of CdGeAs2, which is a calculated one from the Materials Project"}, "values": {"band_gap_eV": 1.09, "band_gap_with_spin_orbit_eV": 1.07, "gap_type": "direct", "valence_top_at": "Γ", "conduction_bottom_at": "Γ", "bowing_at_this_x_eV": 0.17, "end_members_gaps_in_this_structure_eV": {"CdGeAs2": 0.52, "CdGeP2": 1.75}, "mixing_energy_meV_per_atom": 4.4, "interaction_parameter_eV_per_shared_site": 0.035, "formation_energy_eV_per_atom": -0.14, "density_g_per_cm3": 5.13, "volume_Å3_per_atom": 23.52, "volume_above_vegards_law_percent": -0.1, "mean_nearest_neighbour_distances_Å": {"Cd–As": 2.63, "Cd–P": 2.56, "Ge–As": 2.42, "Ge–P": 2.34}}, "ground_state": {"method": "r²SCAN+rVV10", "program": "dft", "energy_above_hull_meV_per_atom": 4}, "notes_on_the_results": {"notes": ["The gap with spin–orbit coupling is HSE06's, less the 0.02 eV that the coupling takes from r²SCAN+rVV10's gap in this cell.", "The structure is the supercell's average, in CdGeAs2's symmetry, and the atoms lie up to 0.15 Å from its sites. A learned potential took the relaxation's first steps, and DFT finished it.", "Another structure of this formula, one from the Materials Project in space group I2_12_12_1, lies 1 meV per atom above the crystal, which counts as a tie, and has nearly the same volume."]}, "run_times": {"this_property": ["r²SCAN+rVV10 single point, 5 runs (8 atoms): from 4 s (75 k-points, light settings) to 9 s (256 k-points) on 4 vCPUs (AMD EPYC), summing to 35 s.", "r²SCAN+rVV10 relaxation (8 atoms, 200 k-points, 5 steps): 9 s on 16 vCPUs (AMD EPYC).", "r²SCAN+rVV10 single point with band energies, 3 runs (8 atoms, 147 k-points): from 8 s (bands at 3 k-points) to 13 s (bands at 70 k-points) on 4 vCPUs (AMD EPYC), summing to 30 s.", "The learned potential PET-MAD, first guess at the structure, which DFT may not use (8 atoms): 19 s on 4 vCPUs (AMD EPYC).", "r²SCAN+rVV10 single point, 4 runs (8 atoms): from 10 s (245 k-points) to 14 s (96 k-points) on 4 vCPUs (AMD EPYC), summing to 46 s.", "r²SCAN+rVV10 relaxation (8 atoms, 75 k-points, 5 steps): 11 s on 4 vCPUs (AMD EPYC).", "r²SCAN+rVV10 relaxation (96 atoms, 2×2×2 k-mesh, 4 steps): 2.2 min on 16 vCPUs (AMD EPYC).", "r²SCAN+rVV10 single point with band energies, 4 runs (8 atoms): from 8 s (75 k-points, bands at 8 k-points) to 12 s (75 k-points, bands at 38 k-points) on 4 vCPUs (AMD EPYC), summing to 38 s.", "r²SCAN+rVV10 single point with band energies (96 atoms, 1 k-point, bands at 1 k-point): 30 s on 16 vCPUs (AMD EPYC).", "The learned potential PET-MAD, relaxations of the shaken end members, with the choice of their supercell (96 atoms): 58 s on 4 vCPUs (AMD EPYC).", "HSE06 single point with band energies, 4 runs (8 atoms, bands at 4 k-points): from 15 s (12 k-points) to 30 s (75 k-points) on 16 vCPUs (AMD EPYC), summing to 94 s.", "icet and the learned potential PET-MAD, search for a special quasirandom structure, and its relaxation to start DFT from (96 atoms): 67 s on 4 vCPUs (AMD EPYC).", "r²SCAN+rVV10+SOC single point with band energies, 2 runs (8 atoms, 12 k-points, bands at 4 k-points): 18 to 24 s each on 4 vCPUs (AMD EPYC).", "r²SCAN+rVV10+SOC single point with band energies (96 atoms, 1 k-point, bands at 1 k-point): 1.7 min on 16 vCPUs (AMD EPYC).", "HSE06 single point with unfolded bands (96 atoms, 1 k-point, bands at 1 k-point): 18 min on 32 vCPUs (AMD EPYC).", "Together these used 11 vCPU-hours.", "Its runs, timed or not, include those on its pure end members."]}}